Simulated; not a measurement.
{"material": "amorphous SiO₂/largely crystalline HfO₂ with an oxide layer of 75% Nb and 25% Te", "family": "dipole layers between amorphous silica and largely crystalline hafnia", "design": {"dopant": "Te", "codopant": "Nb", "share": 75}, "added_cations_1e14_per_cm2": {"Nb": 5.44, "Te": 1.81}, "method": "Learned potentials made this structure. NEP89 quenched the two films, and PET-MAD relaxed them, and then, with every mass set to 25 u, melted the middle of the stack at 5000 K, held it at 3200 K for 4.5 ps, cooled it to 1400 K in 9 ps and then to 100 K, and relaxed it. r²SCAN at 500 eV (PAW, Γ point, dipole correction) then relaxed it for up to 12 steps, towards 0.12 eV/Å. Atoms tagged 0 stayed where the potentials put them, and those tagged 2 moved as one body. The undoped stacks' and crystalline oxides' values were calculated beforehand in the DFT code, with the same PAW files. A threshold shift is the vacuum step of a blank, which is the same stack with a layer of HfO₂, less this stack's.", "check_against_measurements": "This method missed its check: for six elements, differences between mean shifts were 0.32 V off, where 0.25 was allowed and predicting no change gives 0.44. That supports a large change's direction, and not its size. The other quantities are unchecked. No measured shift was compared for Nb. No measured shift was compared for Te.", "limits": "There is no silicon channel, gate metal or fixed charge, and the layer was put at the interface by hand. The potentials have no explicit long-range electrostatics. PET-MAD's energies favour large dipoles more than r²SCAN's do, so it probably exaggerates differences between layers. The slab's free faces can set its gap. The melt's height is fixed by an assumed volume for each oxide, which the added thickness mostly repeats.", "note": "This is one small glass. Its step scatters from glass to glass by 0.6 to 1.2 V, depending on the layer, so only the mean of many is a prediction. A state's shares are as the DFT code divides it among the atoms, and another division would give other shares.", "zero_of_the_shifts": "The blank only adds HfO₂ to HfO₂, which should shift nothing, yet its vacuum step lies 0.26 ± 0.05 V from that of the stack with no layer, for an unknown cause. So the zero of these shifts is unsure by about that much, and those from the blank were mostly more negative than the measured ones.", "threshold_shift_of_all_cells_V": {"mean": -0.487, "standard_error": 0.064, "cells": 126, "mean_from_the_stack_with_no_layer": -0.21}, "r2SCAN": {"vacuum_step_hafnia_less_silica_eV": -0.492, "slab_gap_eV": 2.639, "highest_filled_state_shares": {"Si": 0.0, "O": 0.95, "Hf": 0.05, "Te": 0.0, "Nb": 0.0}, "lowest_empty_state_shares": {"Si": 0.02, "O": 0.32, "Hf": 0.0, "Te": 0.0, "Nb": 0.66}, "threshold_shift_V": -0.904, "largest_force_left_eV_per_angstrom": 0.104, "dopants": {"Nb": {"effective_coordination_number": 4.59, "oxygen_bond_angstrom": 1.918, "share_of_its_oxygens_on_Si": 0.26, "share_of_its_oxygens_on_Hf": 0.59}, "Te": {"effective_coordination_number": 3.48, "oxygen_bond_angstrom": 1.95, "share_of_its_oxygens_on_Si": 0.71, "share_of_its_oxygens_on_Hf": 0.0}}, "Si_O_Si_bridges": 41, "oxygens_on_one_Si": 14, "O_O_bonds": 0}, "structure_from_the_learned_potentials": {"cell_angstrom": [10.5, 10.5, 30.0], "elements": "Si O O Si O O O O O O O O O O Si O O O O Si O Si O Si O O O Si O O Si O Si Si O O O O O Si O O Si Si Si Si Si O O O O O O Si Si O O O Si Si Si Si O O O O O O Si Si O O O O Hf O O Hf Hf O O Hf O O O O O Hf Hf O O Hf Hf O O Hf O O O O O Hf O O O Hf Hf Hf O O Hf O O O Hf O O O O O O O O Hf O Hf Hf Hf Hf O O O O O O O O Hf Hf Hf Hf O O O O O Te O O Te O O O O Nb O O Nb O Nb O Nb Nb O Nb O O O O O O", "tags": "100111110011010010000000101011011001100100010100000110010011110011111001221221222221111112221121211121212221121212221122112211212111221212221111111111111111111111111111111", "positions_angstrom": [[6.014, 5.847, 9.861], [6.033, 1.217, 6.428], [3.886, 8.082, 8.744], [4.097, 4.821, 11.998], [0.606, 2.471, 11.224], [9.507, 7.27, 11.201], [6.743, 2.294, 10.804], [7.154, 4.879, 10.457], [4.447, 2.524, 8.154], [1.002, 2.716, 5.391], [4.834, 0.919, 12.222], [5.065, 3.58, 12.389], [8.086, 0.843, 8.114], [1.349, 7.721, 9.82], [3.244, 1.565, 8.684], [6.092, 9.52, 7.96], [2.799, 4.245, 11.179], [9.304, 9.105, 8.163], [6.905, 5.936, 6.156], [1.547, 9.244, 5.995], [5.449, 5.414, 8.407], [9.769, 4.477, 8.624], [0.288, 3.91, 7.523], [2.596, 6.413, 6.118], [3.938, 1.627, 17.368], [10.462, 9.365, 5.716], [7.905, 9.713, 10.268], [6.982, 0.121, 7.13], [3.488, 5.589, 13.315], [4.826, 5.846, 10.983], [2.14, 1.703, 6.006], [8.968, 4.714, 15.216], [6.037, 8.236, 15.913], [4.805, 9.402, 8.931], [7.857, 9.764, 6.062], [8.922, 3.33, 9.426], [2.252, 7.85, 13.741], [8.753, 5.523, 7.933], [1.642, 5.239, 5.52], [2.176, 2.793, 11.331], [5.622, 3.816, 6.255], [9.032, 7.354, 6.099], [8.516, 5.862, 6.369], [5.871, 2.178, 12.184], [4.952, 2.414, 6.604], [0.125, 0.899, 11.371], [9.152, 8.893, 6.527], [4.192, 6.049, 6.098], [2.104, 0.169, 5.454], [2.278, 7.878, 5.413], [9.487, 4.816, 5.508], [2.903, 1.843, 10.226], [10.12, 0.456, 9.91], [5.515, 5.344, 6.771], [2.284, 7.912, 8.495], [5.339, 9.38, 10.476], [2.138, 6.531, 7.673], [2.01, 1.713, 7.642], [8.866, 10.315, 9.13], [0.441, 6.634, 10.643], [1.94, 6.314, 13.409], [7.909, 3.466, 10.7], [3.814, 0.082, 8.522], [1.738, 9.137, 7.598], [0.11, 5.339, 9.734], [0.814, 1.494, 18.952], [6.7, 7.314, 9.806], [3.576, 0.348, 19.823], [6.792, 8.656, 10.713], [0.465, 4.179, 5.933], [3.65, 2.209, 5.656], [1.243, 6.196, 11.958], [7.282, 10.19, 24.543], [2.035, 3.178, 24.56], [7.493, 4.679, 20.452], [2.035, 10.183, 24.548], [4.478, 6.675, 24.609], [0.174, 4.941, 16.191], [5.907, 3.179, 23.069], [9.722, 3.182, 24.606], [7.282, 3.186, 24.536], [0.662, 10.184, 23.076], [9.724, 6.686, 24.6], [0.733, 8.997, 15.794], [9.102, 1.17, 17.996], [6.786, 5.014, 18.573], [0.889, 3.276, 20.952], [4.653, 10.333, 18.282], [7.12, 1.402, 20.428], [2.034, 6.686, 24.559], [4.478, 3.173, 24.604], [0.664, 3.185, 23.085], [2.181, 5.032, 20.451], [9.339, 5.13, 20.028], [10.047, 4.933, 22.791], [4.407, 5.711, 15.698], [2.071, 8.431, 22.596], [8.515, 7.614, 19.505], [5.54, 8.494, 19.139], [8.485, 0.606, 15.092], [7.319, 8.433, 22.591], [7.471, 4.397, 16.572], [10.045, 8.435, 22.785], [9.283, 4.108, 17.554], [2.074, 4.936, 22.603], [8.577, 8.434, 24.173], [3.326, 1.426, 24.182], [7.102, 8.534, 20.461], [3.695, 6.143, 20.06], [7.32, 4.941, 22.587], [2.195, 1.542, 20.457], [4.478, 10.176, 24.607], [0.884, 6.61, 20.925], [9.724, 10.184, 24.599], [8.574, 1.434, 24.17], [7.318, 1.434, 22.585], [0.998, 5.163, 18.734], [8.74, 9.378, 17.167], [10.046, 1.437, 22.786], [4.791, 1.427, 22.785], [3.383, 9.335, 17.095], [8.583, 2.779, 20.107], [4.796, 4.93, 22.794], [3.326, 8.425, 24.182], [0.739, 10.491, 20.903], [5.246, 6.423, 18.917], [8.574, 4.933, 24.173], [10.296, 6.817, 19.272], [5.908, 10.179, 23.074], [6.096, 10.25, 21.033], [6.146, 3.14, 20.922], [8.637, 3.472, 12.136], [2.07, 1.438, 22.597], [4.794, 8.427, 22.791], [7.137, 2.474, 16.43], [7.284, 6.685, 24.552], [3.065, 10.345, 14.441], [0.665, 6.684, 23.082], [5.913, 6.68, 23.079], [3.33, 4.927, 24.187], [10.255, 3.36, 19.088], [2.942, 3.276, 19.451], [1.284, 3.355, 16.926], [6.354, 6.537, 20.795], [6.45, 0.869, 18.558], [4.72, 7.93, 14.971], [8.734, 2.126, 13.74], [5.663, 7.036, 16.992], [3.561, 3.864, 15.578], [8.489, 7.0, 12.85], [8.539, 10.237, 20.244], [7.523, 7.87, 15.295], [9.987, 6.784, 16.945], [0.415, 8.781, 18.798], [3.178, 3.285, 17.313], [2.6, 6.787, 16.245], [6.867, 1.872, 13.443], [3.064, 0.437, 12.798], [6.176, 5.05, 15.242], [7.692, 0.718, 16.863], [2.561, 2.233, 12.845], [10.199, 10.37, 19.307], [9.458, 8.299, 15.918], [1.429, 0.009, 11.842], [2.608, 8.503, 15.621], [6.128, 9.764, 16.542], [4.246, 4.985, 17.651], [9.65, 8.032, 13.863], [9.452, 0.812, 12.497], [7.133, 8.253, 12.266], [1.06, 5.472, 14.46]]}, "structure_after_r2SCAN": {"cell_angstrom": [10.5, 10.5, 30.0], "elements": "Si O O Si O O O O O O O O O O Si O O O O Si O Si O Si O O O Si O O Si O Si Si O O O O O Si O O Si Si Si Si Si O O O O O O Si Si O O O Si Si Si Si O O O O O O Si Si O O O O Hf O O Hf Hf O O Hf O O O O O Hf Hf O O Hf Hf O O Hf O O O O O Hf O O O Hf Hf Hf O O Hf O O O Hf O O O O O O O O Hf O Hf Hf Hf Hf O O O O O O O O Hf Hf Hf Hf O O O O O Te O O Te O O O O Nb O O Nb O Nb O Nb Nb O Nb O O O O O O", "tags": "100111110011010010000000101011011001100100010100000110010011110011111001221221222221111112221121211121212221121212221122112211212111221212221111111111111111111111111111111", "positions_angstrom": [[6.087, 5.916, 9.806], [6.033, 1.217, 6.428], [3.886, 8.082, 8.744], [4.188, 4.908, 11.933], [0.656, 2.562, 11.13], [9.507, 7.222, 11.248], [6.771, 2.375, 10.744], [7.233, 4.954, 10.373], [4.447, 2.524, 8.154], [1.002, 2.716, 5.391], [4.875, 1.019, 12.116], [5.141, 3.673, 12.365], [8.086, 0.843, 8.114], [1.284, 7.77, 9.762], [3.244, 1.565, 8.684], [6.092, 9.52, 7.96], [2.878, 4.304, 11.158], [9.304, 9.105, 8.163], [6.905, 5.936, 6.156], [1.547, 9.244, 5.995], [5.449, 5.414, 8.407], [9.769, 4.477, 8.624], [0.288, 3.91, 7.523], [2.596, 6.413, 6.118], [4.262, 1.915, 17.13], [10.462, 9.365, 5.716], [7.937, 9.761, 10.276], [6.982, 0.121, 7.13], [3.664, 5.814, 13.192], [4.906, 5.92, 10.913], [2.14, 1.703, 6.006], [9.229, 5.363, 15.07], [6.249, 8.562, 15.64], [4.805, 9.402, 8.931], [7.857, 9.764, 6.062], [8.941, 3.308, 9.386], [2.459, 8.121, 13.548], [8.753, 5.523, 7.933], [1.642, 5.239, 5.52], [2.223, 2.866, 11.304], [5.622, 3.816, 6.255], [9.032, 7.354, 6.099], [8.516, 5.862, 6.369], [5.921, 2.257, 12.133], [4.952, 2.414, 6.604], [0.17, 0.989, 11.275], [9.152, 8.893, 6.527], [4.192, 6.049, 6.098], [2.104, 0.169, 5.454], [2.278, 7.878, 5.413], [9.487, 4.816, 5.508], [2.936, 1.878, 10.217], [10.172, 0.497, 9.826], [5.515, 5.344, 6.771], [2.284, 7.912, 8.495], [5.354, 9.388, 10.468], [2.138, 6.531, 7.673], [2.01, 1.713, 7.642], [8.89, 10.333, 9.121], [0.422, 6.67, 10.624], [2.136, 6.575, 13.25], [7.935, 3.53, 10.647], [3.814, 0.082, 8.522], [1.738, 9.137, 7.598], [0.11, 5.346, 9.731], [1.117, 1.842, 18.707], [6.752, 7.386, 9.723], [3.884, 0.682, 19.595], [6.827, 8.688, 10.701], [0.465, 4.179, 5.933], [3.65, 2.209, 5.656], [1.404, 6.328, 11.844], [7.635, 10.58, 24.268], [2.387, 3.569, 24.286], [7.844, 5.053, 20.184], [2.387, 10.574, 24.274], [4.83, 7.066, 24.335], [0.505, 5.331, 16.087], [6.259, 3.569, 22.794], [10.074, 3.573, 24.332], [7.634, 3.576, 24.262], [1.014, 10.574, 22.802], [10.076, 7.076, 24.326], [0.97, 9.328, 15.592], [9.417, 1.393, 17.711], [7.148, 5.379, 18.292], [1.228, 3.659, 20.677], [4.939, 10.636, 18.059], [7.445, 1.785, 20.167], [2.387, 7.076, 24.284], [4.83, 3.564, 24.33], [1.016, 3.576, 22.811], [2.5, 5.414, 20.177], [9.685, 5.484, 19.719], [10.4, 5.324, 22.516], [4.666, 5.975, 15.457], [2.423, 8.822, 22.322], [8.868, 8.003, 19.32], [5.883, 8.839, 18.865], [8.718, 0.655, 14.872], [7.671, 8.824, 22.317], [7.786, 4.733, 16.306], [10.398, 8.825, 22.51], [9.59, 4.332, 17.261], [2.426, 5.326, 22.329], [8.929, 8.824, 23.899], [3.679, 1.817, 23.907], [7.416, 8.912, 20.212], [4.011, 6.511, 19.76], [7.673, 5.332, 22.313], [2.514, 1.897, 20.204], [4.83, 10.566, 24.332], [1.234, 6.988, 20.648], [10.076, 10.574, 24.325], [8.926, 1.824, 23.896], [7.67, 1.825, 22.31], [1.312, 5.556, 18.419], [8.876, 9.606, 16.963], [10.398, 1.827, 22.512], [5.143, 1.817, 22.511], [3.637, 9.575, 16.943], [8.912, 3.135, 19.804], [5.148, 5.32, 22.519], [3.679, 8.816, 23.908], [1.082, 10.86, 20.653], [5.582, 6.763, 18.649], [8.926, 5.324, 23.899], [10.623, 7.215, 19.024], [6.26, 10.57, 22.8], [6.41, 10.638, 20.749], [6.49, 3.527, 20.645], [8.663, 3.59, 12.078], [2.423, 1.829, 22.322], [5.147, 8.818, 22.517], [7.592, 2.763, 16.06], [7.636, 7.075, 24.278], [3.231, 10.589, 14.385], [1.017, 7.075, 22.807], [6.265, 7.07, 22.805], [3.682, 5.317, 23.912], [10.606, 3.717, 18.827], [3.266, 3.626, 19.194], [1.602, 3.683, 16.764], [6.685, 6.896, 20.512], [6.753, 1.214, 18.287], [4.907, 8.248, 14.737], [8.798, 2.225, 13.626], [5.93, 7.362, 16.723], [3.836, 4.143, 15.343], [8.524, 7.113, 12.975], [8.855, 10.615, 20.022], [7.722, 8.176, 14.982], [10.278, 7.171, 16.794], [0.746, 9.17, 18.528], [3.495, 3.577, 17.095], [2.83, 7.036, 16.068], [6.939, 1.923, 13.36], [3.13, 0.484, 12.69], [6.436, 5.335, 14.982], [7.952, 0.975, 16.644], [2.6, 2.276, 12.792], [10.508, 10.729, 19.076], [9.717, 8.624, 15.696], [1.44, 0.096, 11.796], [2.846, 8.766, 15.472], [6.341, 10.084, 16.267], [4.6, 5.262, 17.399], [9.849, 8.21, 13.708], [9.448, 0.952, 12.339], [7.146, 8.276, 12.238], [1.316, 5.739, 14.339]]}, "run_times": ["melt and quench of 2 cells with the learned potential PET-MAD, 64 runs (171 atoms): 3,088 to 7,959 s each on 4 vCPUs (AMD EPYC, Intel Xeon).", "r²SCAN relaxation, 128 runs (171 atoms): 127 to 1,144 s each on 16 vCPUs (AMD EPYC, Intel Xeon).", "HSE06 single point, 4 runs (171 atoms): 452 to 833 s each on 16 vCPUs (AMD EPYC, Intel Xeon)."]}